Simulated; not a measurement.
{"formula": "C10H8Cl2Cu2N2", "space_group": "P-1", "property": "spin–orbit splittings at the band edges", "method": {"name": "r²SCAN with spin–orbit coupling", "program": "dft", "known_error": "In our tests on 11 semiconductors with no atom heavier than tellurium, r²SCAN's split-off energies were typically 5% under the measured ones (in Carrier and Wei, arXiv:cond-mat/0403409), while its gaps are usually too narrow, and its spin splittings have had only one test against measurement (Sakano et al., arXiv:1205.3005)."}, "notes": ["The bands, and so the gap, were made self-consistent with spin–orbit coupling, with no atom moved.", "The crystal has an inversion, which with time reversal keeps every level twofold, so no band's spins are split.", "Coordinates of k are in the reciprocal axes of the conventional cell.", "The remaining notes are on the crystal's structure and ground state.", "r²SCAN binds monovalent Cu in halides too weakly against divalent Cu and the metal, by 0.3 to 0.5 eV for each Cu atom in our tests against measurement. So it makes the real CuCl, CuBr and CuI unstable, and halides with less Cu too stable.", "r²SCAN+rVV10 puts Cu's and Ag's filled d levels too high, so such a compound's gap is typically 0.6 to 1.1 eV too narrow, and can close."], "structure": {"cell": {"a": 7.154, "b": 9.301, "c": 9.389, "alpha": 62.84, "beta": 73.41, "gamma": 85.67}, "sites": [["N", "2i", 0.114, 0.4175, 0.2082], ["N", "2i", 0.2884, 0.7089, 0.9968], ["H", "2i", 0.0523, 0.7402, 0.5567], ["H", "2i", 0.0673, 0.9659, 0.6275], ["H", "2i", 0.1026, 0.077, 0.0829], ["H", "2i", 0.2826, 0.3396, 0.8777], ["H", "2i", 0.3556, 0.9379, 0.9569], ["H", "2i", 0.3999, 0.172, 0.4544], ["H", "2i", 0.4349, 0.5561, 0.7217], ["H", "2i", 0.4399, 0.973, 0.3349], ["Cu", "2i", 0.134, 0.6101, 0.2419], ["Cu", "2i", 0.1799, 0.4584, 0.5274], ["C", "2i", 0.0126, 0.1479, 0.2794], ["C", "2i", 0.0198, 0.2733, 0.3191], ["C", "2i", 0.1075, 0.1718, 0.1186], ["C", "2i", 0.2072, 0.3196, 0.0034], ["C", "2i", 0.2077, 0.441, 0.0509], ["C", "2i", 0.3081, 0.6019, 0.9345], ["C", "2i", 0.3762, 0.8569, 0.9002], ["C", "2i", 0.4182, 0.6427, 0.7711], ["C", "2i", 0.4893, 0.2036, 0.3282], ["C", "2i", 0.4894, 0.9061, 0.7368], ["Cl", "2i", 0.1076, 0.2136, 0.7182], ["Cl", "2i", 0.3611, 0.6752, 0.3534]], "relaxed_in": "r²SCAN+rVV10", "starting_structure": "a measured one from the Crystallography Open Database"}, "values": {"r²SCAN_gap_without_the_coupling_eV": 1.34, "r²SCAN_gap_with_the_coupling_eV": 1.33, "valence_top_at": "near k = (0.21, −0.04, 0.08)", "conduction_bottom_at": "near k = (0.06, 0.6, 0.31)", "valence_spin_splitting_meV": 0, "valence_spin_splitting_coefficient_α_eV_Å": 0, "conduction_spin_splitting_meV": 0, "conduction_spin_splitting_coefficient_α_eV_Å": 0}, "ground_state": {"method": "r²SCAN+rVV10", "program": "dft", "energy_above_hull_meV_per_atom": 243, "magnetic_order": "none"}, "notes_on_the_results": {"notes": ["Without the coupling, neither edge is a threefold level that lies clear of the other bands, so no split-off energy is given.", "The remaining notes are on the crystal's structure and ground state.", "Its volume ends 7% smaller than in the measured structure from which it began. The calculation leaves out thermal and zero-point expansion."]}, "run_times": {"this_property": ["r²SCAN single point, 2 runs (48 atoms): 10 s (24 k-points) and 18 s (80 k-points) on 16 vCPUs.", "r²SCAN single point with band energies, 3 runs (48 atoms, 24 k-points): from 6 s (bands at 17 k-points) to 16 s (bands at 112 k-points) on 16 vCPUs, summing to 37 s.", "r²SCAN+SOC single point with band energies (48 atoms, 24 k-points, with a search for the band edges over many further k-points): 20 s on 16 vCPUs (AMD EPYC).", "Together these used 23 vCPU-minutes."]}}